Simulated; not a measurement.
{"fragment": "Mo((CH3)3CN)(N(CH3)2)", "formula": "MoC6H15N2", "face": "Mo(110)", "about": "Part of a network of reactions for the thermal atomic layer deposition of Mo on itself. The slab was cut from the crystal at rev-vdW-DF2's lattice (a = 3.149 Å), and is 6.7 Å thick, with its lowest 50% of atoms held. In rev-vdW-DF2's tests of this slab with Cl, CO and an adatom, a finer k-mesh than the energies' moved an energy of adsorption by up to 0.03 eV (1.5%), a wider cell (where the site was the same) by 0.02 eV (0.8%), and more held layers by 0.02 eV (0.9%), where the percentages are of those energies' mean size. ", "method": "Plane-wave PAW DFT. rev-vdW-DF2 made the structures and vibrations, from starts that learned potentials proposed, and r²SCAN+rVV10, optB88-vdW and RPBE are single points on those structures. optB88-vdW is close kin to rev-vdW-DF2, so their agreement shows little, and RPBE has no dispersion, so it binds large fragments too weakly. A star marks what is adsorbed. Each fragment is alone in its cell on a clean face, where a film that grows is crowded and rough. Energies are electronic, with no zero-point energy unless they say so. The slab is Mo64, with its lowest 32 atoms held, in a cell of 1.12 nm² by 25 Å, with a dipole correction. Its k-mesh is 2×2 shifted for structures and 3×3 for energies, which are extrapolated from a Gaussian smearing of 0.2 eV. Each energy had a search for lower electronic states. rev-vdW-DF2's also tested for a magnet, and the other methods have spin only where it found one. Free molecules and solids were relaxed in rev-vdW-DF2 too, in cells and meshes of their own, and each method has one cutoff for them and the slab. Atoms count as bonded within 1.22 times the sum of their covalent radii plus 0.1 Å, and hollows of different stacking aren't told apart. Wavenumbers are with the slab held still, so by the reduced mass the stretch of a bond to one of its atoms is too low, by up to about half where that atom is much the lighter.", "search": "The learned potential PET-MAD relaxed 64 starts, which were made by docking it at random sites. It then tried 32 changes to the lowest. Another learned potential relaxed 96 more starts. DFT relaxed 5 of the proposed structures.", "known_errors": ["Against 9 binding energies of H, O and small molecules on Ru, Rh and Ir, derived from measurements, the mean absolute error was 0.33 eV (29% of the mean size) in rev-vdW-DF2, 0.49 (43%) in r²SCAN+rVV10, 0.33 (29%) in optB88-vdW and 0.29 (25%) in RPBE. In rev-vdW-DF2, all of them were too strong. RPBE's error is mostly that of NH₃ and two alkanes, which it binds too weakly or not at all. In rev-vdW-DF2, 7 differences between them of over 0.2 eV (0.61 on average) were 25% off, and 100% had the right sign. So rev-vdW-DF2 missed our pass mark (0.2 eV and 25%, with differences under 50% off and 85% right in sign). Trends between faces are barely tested. No measured case had a halogen, a precursor or a large ligand, or was on Mo or a compound.", "In all 26 whole reactions that were checked against tabulated enthalpies (of metal halides, carbonyls and RuO₄), all four methods put the way from the gaseous precursor to the film too far uphill, by a mean 1.6 to 1.9 eV a molecule (47% to 57% of the mean size). Their spread doesn't show this error, and how it's shared among the steps is unknown.", "A random 75 early fragments were searched again, about three times as hard and from another seed. In rev-vdW-DF2 that found a state over 0.1 eV lower (3% of a mean formation energy) in 6 of them, by at most 0.8 eV. The larger ones among them had had about 50 to 65 starts on PET-MAD, where later ones have 112."], "first_starts_that_became_something_else_on_PET-MAD": {"Mo((CH3)3CN)* + N(CH3)2*": 2, "Mo(N(CH3)2)* + (CH3)3CN*": 1, "Mo((CH3)3CN)(CH3NCH2)* + H*": 1}, "formation_energy_eV": {"reaction": "Mo(solid) + 6 CH4(g) + 2 NH3(g) → Mo((CH3)3CN)(N(CH3)2)* + 7.5 H2(g)", "rev-vdW-DF2": 2.55, "r²SCAN+rVV10": 2.91, "optB88-vdW": 2.34, "RPBE": 5.71, "range": "3.37 eV, 100% of their mean size (0.57 eV without RPBE)", "signs": "agree"}, "in_rev-vdW-DF2": {"bonded": "Mo to 4 Mo; N to 3 Mo; N to 1 Mo", "bonds_to_the_slab_Å": {"Mo1–Mo(s)": [2.4, 2.47, 2.7, 3.04], "N15–Mo(s)": [2.14, 2.23, 2.4], "N20–Mo(s)": [2.23]}, "own_bonds_Å": {"C2–C6": 1.53, "C6–C7": 1.53, "Mo1–C11": 2.66, "C6–C11": 1.54, "Mo1–N15": 2.17, "C6–N15": 1.52, "Mo1–N20": 2.14, "C16–N20": 1.48, "N20–C21": 1.47}, "bader_charge_e": -0.98, "bader_charges_e": {"Mo1": 0.57, "C2": 0.0, "C6": 0.32, "C7": -0.01, "C11": -0.05, "N15": -1.23, "C16": 0.29, "N20": -1.1, "C21": 0.3}, "work_function_eV": {"clean": 4.84, "with_it": 3.5}, "d_band_centre_of_the_bonded_atoms_when_clean_eV": -0.21, "largest_move_of_a_slab_atom_Å": 0.2, "wavenumbers_cm-1": "57 71 76 83 109 117 150 160 185 221 227 237 243 262 268 278 284 293 318 360 367 426 458 483 495 535 746 841 882 893 903 920 987 995 998 1057 1097 1108 1131 1181 1186 1201 1316 1329 1361 1364 1387 1400 1405 1411 1415 1422 1424 1429 1431 1441 1455 2816 2822 2827 2844 2879 2893 2894 2896 2947 2948 2968 2985 2988 2989 2996", "poses_and_their_eV_above_it_on_the_structures_mesh": [["Mo to 4 Mo; N to 3 Mo; N to 1 Mo", 0.0], ["Mo to 4 Mo; N to 3 Mo; N to 1 Mo", 0.05], ["Mo to 4 Mo; N to 1 Mo (×2)", 0.15]], "structure_Å": "Mo1 0.00 0.00 1.86; C2 0.39 3.44 3.38; H3 0.31 3.75 4.44; H4 1.33 2.88 3.25; H5 0.45 4.34 2.75; C6 -0.81 2.57 2.99; C7 -2.11 3.37 3.12; H8 -2.09 4.24 2.43; H9 -2.99 2.75 2.88; H10 -2.23 3.77 4.14; C11 -0.90 1.37 3.95; H12 0.07 0.84 4.06; H13 -1.70 0.66 3.63; H14 -1.16 1.69 4.97; N15 -0.65 2.05 1.58; C16 2.64 -0.80 3.18; H17 3.53 -1.45 3.13; H18 2.91 0.18 2.78; H19 2.36 -0.70 4.25; N20 1.52 -1.40 2.42; C21 1.16 -2.66 3.08; H22 0.27 -3.11 2.60; H23 1.99 -3.38 3.02; H24 0.92 -2.49 4.15; Mo(s) -2.06 1.39 0.11; Mo(s) -1.10 -1.24 0.03; Mo(s) 0.83 1.35 0.06; Mo(s) 1.68 -1.31 0.19; Mo(s) -0.22 3.85 0.06"}, "run_times": ["a search for a fragment's poses with the learned potential PET-MAD (88 atoms): 287 s on 16 vCPUs (AMD EPYC).", "relaxations with a learned potential, and not DFT (88 atoms): 27 s on one shared H100.", "rev-vdW-DF2 relaxation of a slab, 6 runs (64 to 88 atoms): 29 to 264 s each on 16 vCPUs (AMD EPYC).", "rev-vdW-DF2 single point on a slab, with a search for lower electronic states, 3 runs (64 to 88 atoms): 20 to 281 s each on 16 vCPUs (AMD EPYC).", "r²SCAN+rVV10 single point on a slab, with a search for lower electronic states, 2 runs (64 to 88 atoms): 166 to 176 s each on 16 vCPUs (AMD EPYC).", "optB88-vdW single point on a slab, with a search for lower electronic states, 2 runs (64 to 88 atoms): 41 to 52 s each on 16 vCPUs (AMD EPYC).", "RPBE single point on a slab, with a search for lower electronic states, 2 runs (64 to 88 atoms): 40 to 45 s each on 16 vCPUs (AMD EPYC).", "rev-vdW-DF2 force constants of an adsorbate by finite differences in the DFT code, 4 runs (88 atoms): 474 to 551 s each on 16 vCPUs (AMD EPYC)."]}